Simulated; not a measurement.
{"material": "Sc₂Sb on Ge(001)", "family": "metallic compounds on silicon and germanium", "design": {"semiconductor": "Ge", "face": "(001)", "contact": "Sc2Sb"}, "name": "Sc₂Sb on Ge(001)", "semiconductor": "Ge", "semiconductor_face": "(001)", "contact": "Sc2Sb", "contact_structure": "relaxed from COD 8100587", "contact_space_group": "P4/nmm", "spin": "none, so any magnetic order is left out", "terminating_element": null, "segregated_element": null, "method": "Periodic cells of alternating semiconductor and contact, each with two interfaces and its own orientation of the contact, which takes the strain. The learned potential PET-MAD chose each cell's endings and arrangement. Our DFT code then relaxed all but the semiconductor's middle in r²SCAN (PAW, 480 eV). A barrier joins r²SCAN's Fermi level to the bulk's HSE06 band edges through the electrostatic potential in that middle, with spin–orbit coupling in the valence edge. It and the interface energy are means of the cell's two interfaces. The interface energy is against the bulk semiconductor and the strained contact, whose strain energy is the learned potential's, at the chemical potentials given, which are in the middle of any range that is left free, and against the pure element for any added atoms. That with no reservoir has each cell at the potentials that favour it least, of those that the two crystals allow. A relaxation has settled once its forces are under 0.12 eV/Å and the next step promises under 0.03 eV, or once they are under 0.35 eV/Å and two steps have gained under 0.03 eV.", "check_against_measurements": {"summary": "This method failed its comparison with measurements on such contacts. Against published barriers of 12 compound contacts on Si and Ge, half of them sputtered nitrides and most with one reading, it was 0.30 eV off (root mean square). The difference between two contacts was 0.36 eV off, which is worse than the 0.26 eV of predicting none, and had the right sign in only 7 of 18 pairs that differ by 0.2 eV or more. Three of the nitrides, including the worst miss, had an amorphous layer at the interface, which the calculation lacks, but it fails without them too. SiGe and interface energies are unchecked. So these values are this method's, and aren't known to be a real contact's.", "properties": {}}, "known_limit": "In the comparison with measurements, six of the seven contacts on Ge whose electron barriers were calculated under 0.35 eV measure 0.49 to 0.60 eV. So a low calculated electron barrier on Ge, or a high one for holes, is probably not a real contact's.", "notes": ["every interface is clean and at 0 K; the search lets the outer 3 to 4 Å of each crystal mix, which for a reactive metal can take up most or all of the contact, as that may be only 11 Å thick", "the search is short and can miss the lowest arrangement, and the barriers have no image lowering or band bending", "the k-mesh is shifted to leave out the zone's centre, so states at a band's very edge aren't sampled; a negative barrier means that the Fermi level lies in the band, and its size is rough", "VASP supplied the band edges' small steps from the k-mesh to the true extrema, and the spin–orbit shift"], "caution": "Some of these results are doubtful; see the notes after them.", "electron_barrier_eV": 0.19, "hole_barrier_eV": 0.46, "hse06_band_gap_eV": 0.65, "interface_energy_J_per_m2": -0.39, "interface_energy_with_no_reservoir_J_per_m2": 0.22, "values_are": "means over the cells", "cells_without_a_result": 0, "barrier_standard_error_eV": 0.09, "barrier_standard_error_is": "from the difference between a cell's two interfaces", "chemical_potentials_against_the_elements_eV": {"Ge": 0.0, "Sc": -0.69, "Sb": -1.37}, "cells": [{"contact_face": "(001)", "contact_strains_percent": [-4.8, -4.8], "area_angstrom2": 80.5, "formula": "Ge80Sb16Sc41", "electron_barrier_eV": 0.13, "hole_barrier_eV": 0.52, "interface_energy_J_per_m2": -0.58, "rough_electron_barriers_at_the_semiconductors_upper_and_lower_faces_from_the_field_in_its_middle_eV": [0.29, -0.03], "depth_of_the_deepest_atom_whose_bonding_differs_from_the_bulks_angstrom": 4.1, "k_mesh": [4, 4, 1], "largest_force_eV_per_angstrom": 0.036, "relaxation_settled": true, "thickest_mixed_layer_angstrom": 2.9, "contact_atoms": 57, "contact_atoms_over_3.6_angstrom_from_the_semiconductors": 31, "structure_from_the_learned_potential": {"lattice_angstrom": [[4.013, 8.027, 0.0], [-8.027, 4.013, 0.0], [-0.585, -2.635, 37.562]], "species": ["Sc", "Sc", "Sc", "Sc", "Sc", "Sb", "Sb", "Sb", "Sb", "Sb", "Ge", "Ge", "Ge", "Sb", "Sc", "Sc", "Sc", "Sc", "Sc", "Ge", "Ge", "Sc", "Sc", "Sc", "Sc", "Ge", "Ge", "Ge", "Ge", "Ge", "Ge", "Ge", "Ge", "Ge", "Ge", "Ge", "Ge", "Ge", "Ge", "Ge", "Ge", "Ge", "Ge", "Ge", "Ge", "Ge", "Ge", "Ge", "Ge", "Ge", "Ge", "Ge", "Ge", "Ge", "Ge", "Ge", "Ge", "Ge", "Ge", "Ge", "Ge", "Ge", "Ge", "Ge", "Ge", "Ge", "Ge", "Ge", "Ge", "Ge", "Ge", "Ge", "Ge", "Ge", "Ge", "Ge", "Ge", "Ge", "Ge", "Ge", "Ge", "Ge", "Ge", "Ge", "Ge", "Ge", "Ge", "Ge", "Ge", "Ge", "Sc", "Sc", "Ge", "Ge", "Ge", "Ge", "Ge", "Ge", "Ge", "Ge", "Ge", "Ge", "Sc", "Sc", "Sc", "Sc", "Sc", "Sc", "Sc", "Sc", "Sc", "Sc", "Sb", "Sb", "Sb", "Sb", "Sb", "Sc", "Sc", "Sc", "Sc", "Sc", "Sc", "Sc", "Sc", "Sc", "Sc", "Sb", "Sb", "Sb", "Sb", "Sb", "Sc", "Sc", "Sc", "Sc", "Sc"], "cartesian_positions_angstrom": [[-1.178, 1.97, -16.09], [-3.692, 5.323, -16.036], [-2.987, 10.786, -16.145], [-0.605, 7.748, -15.937], [1.873, 4.36, -16.148], [-0.941, 4.89, -15.809], [-4.028, 2.48, -15.542], [1.59, 1.57, -16.015], [2.176, 7.143, -15.953], [-3.428, 8.086, -15.19], [-3.973, 4.212, -13.346], [-0.156, 8.014, -13.165], [0.184, 3.976, -13.461], [4.011, 8.13, -13.447], [1.841, 6.214, -13.062], [-1.884, 10.087, -13.023], [-5.94, 6.078, -13.131], [-1.879, 5.963, -13.062], [-2.186, 2.074, -12.905], [-4.061, 9.091, -11.547], [-3.958, 6.663, -11.259], [-4.009, 3.881, -10.638], [0.036, 8.098, -10.592], [-0.016, 3.995, -10.795], [-0.024, 0.03, -10.553], [-1.954, 2.036, -10.173], [-2.031, 10.017, -10.173], [1.955, 5.976, -10.206], [-6.119, 6.041, -10.169], [-1.868, 5.983, -10.082], [-2.013, 8.032, -8.588], [1.995, 4.018, -8.608], [-1.992, 3.978, -8.525], [-6.009, 4.006, -8.564], [2.025, 8.023, -8.549], [-4.025, 8.019, -7.173], [0.024, 4.019, -7.11], [4.03, 8.023, -7.108], [-0.006, 8.035, -7.12], [-4.013, 4.017, -7.11], [0.004, 10.034, -5.683], [-4.015, 6.038, -5.696], [-4.012, 10.006, -5.701], [-0.001, 2.013, -5.683], [0.002, 6.027, -5.685], [2.007, 6.02, -4.257], [-2.007, 2.007, -4.257], [-2.007, 6.02, -4.257], [-2.007, 10.033, -4.257], [-6.02, 6.02, -4.257], [2.007, 8.027, -2.838], [-2.007, 4.013, -2.838], [-2.007, 8.027, -2.838], [-6.02, 4.013, -2.838], [-6.02, 8.027, -2.838], [-4.013, 8.027, -1.419], [0.0, 0.0, -1.419], [0.0, 4.013, -1.419], [0.0, 8.027, -1.419], [-4.013, 4.013, -1.419], [-4.013, 10.033, 0.0], [0.0, 2.007, 0.0], [0.0, 6.02, 0.0], [0.0, 10.033, 0.0], [-4.013, 6.02, 0.0], [-2.007, 6.02, 1.419], [-2.007, 10.033, 1.419], [-6.02, 6.02, 1.419], [2.007, 6.02, 1.419], [-2.007, 2.007, 1.419], [-2.007, 8.027, 2.838], [-6.02, 4.013, 2.838], [-6.02, 8.027, 2.838], [2.007, 8.027, 2.838], [-2.007, 4.013, 2.838], [0.0, 4.013, 4.257], [0.0, 8.027, 4.257], [-4.013, 4.013, 4.257], [-4.013, 8.027, 4.257], [0.0, 0.0, 4.257], [0.087, 6.014, 5.66], [0.047, 10.045, 5.671], [-3.977, 5.994, 5.64], [-4.071, 10.032, 5.769], [-0.013, 2.022, 5.766], [-1.958, 5.974, 7.021], [-1.955, 9.911, 7.075], [-5.87, 5.701, 7.185], [1.925, 5.822, 7.324], [-2.115, 2.079, 7.366], [3.8, 8.107, 8.198], [0.33, 3.681, 8.235], [-1.739, 7.929, 8.492], [1.028, 7.915, 8.544], [-2.538, 4.253, 8.676], [-5.639, 3.652, 8.761], [-5.164, 7.073, 9.142], [-6.899, 5.813, 10.519], [-0.918, 4.947, 10.54], [-3.429, 8.168, 10.604], [2.3, 7.507, 10.642], [-4.342, 2.46, 10.693], [-1.576, 2.226, 10.82], [-3.908, 5.234, 10.847], [-0.598, 7.739, 10.927], [1.794, 4.788, 10.95], [-3.056, 10.971, 11.013], [-6.71, 5.801, 13.265], [-1.095, 4.993, 13.257], [-3.508, 8.177, 13.298], [2.112, 7.428, 13.325], [-4.315, 2.58, 13.331], [-1.486, 2.205, 13.916], [-3.907, 5.383, 13.912], [1.708, 4.6, 13.939], [-0.703, 7.792, 13.948], [-3.109, 11.011, 13.964], [0.915, 9.023, 16.154], [-5.495, 4.177, 16.152], [0.103, 3.406, 16.159], [-2.314, 6.583, 16.156], [-4.723, 9.804, 16.162], [0.489, 6.215, 16.176], [-1.898, 9.389, 16.174], [-0.293, 0.591, 16.149], [-2.695, 3.795, 16.164], [-5.108, 6.988, 16.136], [2.093, 7.416, 18.404], [-4.288, 2.597, 18.401], [-6.69, 5.79, 18.369], [-1.129, 5.026, 18.421], [-3.505, 8.161, 18.391], [-0.706, 7.82, 19.037], [-3.097, 11.008, 18.798], [-1.488, 2.203, 18.899], [-3.899, 5.386, 19.145], [1.701, 4.586, 18.84]]}, "structure_relaxed_in_r2scan": {"lattice_angstrom": [[4.013, 8.027, 0.0], [-8.027, 4.013, 0.0], [-0.501, -2.53, 37.531]], "species": ["Sc", "Sc", "Sc", "Sc", "Sc", "Sb", "Sb", "Sb", "Sb", "Sb", "Ge", "Ge", "Ge", "Sb", "Sc", "Sc", "Sc", "Sc", "Sc", "Ge", "Ge", "Sc", "Sc", "Sc", "Sc", "Ge", "Ge", "Ge", "Ge", "Ge", "Ge", "Ge", "Ge", "Ge", "Ge", "Ge", "Ge", "Ge", "Ge", "Ge", "Ge", "Ge", "Ge", "Ge", "Ge", "Ge", "Ge", "Ge", "Ge", "Ge", "Ge", "Ge", "Ge", "Ge", "Ge", "Ge", "Ge", "Ge", "Ge", "Ge", "Ge", "Ge", "Ge", "Ge", "Ge", "Ge", "Ge", "Ge", "Ge", "Ge", "Ge", "Ge", "Ge", "Ge", "Ge", "Ge", "Ge", "Ge", "Ge", "Ge", "Ge", "Ge", "Ge", "Ge", "Ge", "Ge", "Ge", "Ge", "Ge", "Ge", "Sc", "Sc", "Ge", "Ge", "Ge", "Ge", "Ge", "Ge", "Ge", "Ge", "Ge", "Ge", "Sc", "Sc", "Sc", "Sc", "Sc", "Sc", "Sc", "Sc", "Sc", "Sc", "Sb", "Sb", "Sb", "Sb", "Sb", "Sc", "Sc", "Sc", "Sc", "Sc", "Sc", "Sc", "Sc", "Sc", "Sc", "Sb", "Sb", "Sb", "Sb", "Sb", "Sc", "Sc", "Sc", "Sc", "Sc"], "cartesian_positions_angstrom": [[-1.317, 1.811, -16.172], [-3.773, 5.216, -16.055], [-3.052, 10.717, -16.135], [-0.692, 7.596, -15.945], [1.793, 4.269, -16.096], [-1.041, 4.718, -15.668], [-4.146, 2.36, -15.546], [1.496, 1.508, -15.93], [2.105, 7.024, -15.883], [-3.487, 7.984, -15.196], [-4.007, 4.138, -13.355], [-0.169, 8.017, -13.154], [0.291, 4.03, -13.382], [4.008, 8.179, -13.436], [1.887, 6.261, -13.009], [-1.925, 10.081, -12.984], [-5.886, 6.064, -13.095], [-1.899, 5.935, -13.026], [-2.139, 2.158, -12.92], [-4.053, 9.194, -11.375], [-3.933, 6.761, -11.232], [-3.979, 3.904, -10.667], [0.086, 8.101, -10.568], [-0.053, 4.007, -10.759], [-0.037, 0.078, -10.53], [-1.966, 2.056, -10.191], [-1.972, 10.067, -10.135], [1.918, 5.998, -10.191], [-6.09, 6.065, -10.156], [-1.85, 6.01, -10.113], [-2.018, 8.05, -8.585], [2.009, 4.038, -8.591], [-1.999, 4.001, -8.51], [-5.995, 4.042, -8.517], [2.03, 8.032, -8.488], [-4.02, 8.036, -7.148], [0.026, 4.03, -7.104], [4.033, 8.043, -7.066], [-0.016, 8.035, -7.104], [-4.0, 4.021, -7.07], [0.003, 10.026, -5.674], [-4.012, 6.054, -5.685], [-4.009, 10.016, -5.687], [0.002, 2.035, -5.672], [-0.001, 6.031, -5.679], [2.007, 6.02, -4.257], [-2.007, 2.007, -4.257], [-2.007, 6.02, -4.257], [-2.007, 10.033, -4.257], [-6.02, 6.02, -4.257], [2.007, 8.027, -2.838], [-2.007, 4.013, -2.838], [-2.007, 8.027, -2.838], [-6.02, 4.013, -2.838], [-6.02, 8.027, -2.838], [-4.013, 8.027, -1.419], [0.0, 0.0, -1.419], [0.0, 4.013, -1.419], [0.0, 8.027, -1.419], [-4.013, 4.013, -1.419], [-4.013, 10.033, 0.0], [0.0, 2.007, 0.0], [0.0, 6.02, 0.0], [0.0, 10.033, 0.0], [-4.013, 6.02, 0.0], [-2.007, 6.02, 1.419], [-2.007, 10.033, 1.419], [-6.02, 6.02, 1.419], [2.007, 6.02, 1.419], [-2.007, 2.007, 1.419], [-2.007, 8.027, 2.838], [-6.02, 4.013, 2.838], [-6.02, 8.027, 2.838], [2.007, 8.027, 2.838], [-2.007, 4.013, 2.838], [0.0, 4.013, 4.257], [0.0, 8.027, 4.257], [-4.013, 4.013, 4.257], [-4.013, 8.027, 4.257], [0.0, 0.0, 4.257], [0.067, 6.019, 5.65], [0.028, 10.036, 5.663], [-4.006, 5.992, 5.641], [-4.07, 10.03, 5.754], [-0.014, 2.024, 5.749], [-1.98, 5.947, 7.022], [-1.959, 9.892, 7.092], [-5.879, 5.714, 7.206], [1.925, 5.857, 7.301], [-2.12, 2.051, 7.357], [3.882, 8.12, 8.191], [0.339, 3.682, 8.223], [-1.733, 7.892, 8.484], [1.039, 7.931, 8.537], [-2.565, 4.188, 8.663], [-5.562, 3.629, 8.755], [-5.154, 7.075, 9.158], [-6.84, 5.817, 10.568], [-0.907, 4.963, 10.534], [-3.432, 8.241, 10.579], [2.338, 7.507, 10.621], [-4.304, 2.446, 10.693], [-1.531, 2.234, 10.823], [-3.889, 5.251, 10.85], [-0.581, 7.751, 10.928], [1.8, 4.8, 10.944], [-3.018, 11.003, 11.024], [-6.693, 5.796, 13.27], [-1.084, 5.0, 13.226], [-3.49, 8.19, 13.249], [2.106, 7.412, 13.282], [-4.302, 2.597, 13.321], [-1.481, 2.199, 13.909], [-3.885, 5.393, 13.907], [1.723, 4.594, 13.929], [-0.696, 7.798, 13.939], [-3.103, 11.014, 13.963], [0.915, 9.022, 16.156], [-5.492, 4.194, 16.164], [0.115, 3.394, 16.152], [-2.291, 6.578, 16.161], [-4.716, 9.806, 16.157], [0.502, 6.206, 16.17], [-1.894, 9.395, 16.166], [-0.291, 0.588, 16.147], [-2.688, 3.794, 16.17], [-5.09, 6.996, 16.146], [2.104, 7.42, 18.388], [-4.284, 2.587, 18.413], [-6.693, 5.794, 18.395], [-1.109, 5.01, 18.437], [-3.495, 8.169, 18.393], [-0.706, 7.808, 19.042], [-3.098, 11.002, 18.853], [-1.485, 2.202, 18.997], [-3.88, 5.382, 19.169], [1.722, 4.594, 18.883]]}}, {"contact_face": "(100)", "contact_strains_percent": [2.8, -4.8], "area_angstrom2": 64.4, "formula": "Ge67Sb12Sc29", "electron_barrier_eV": 0.2, "hole_barrier_eV": 0.45, "interface_energy_J_per_m2": -0.24, "k_mesh": [4, 4, 1], "largest_force_eV_per_angstrom": 0.084, "relaxation_settled": true, "thickest_mixed_layer_angstrom": 4.0, "contact_atoms": 41, "contact_atoms_over_3.6_angstrom_from_the_semiconductors": 22, "structure_from_the_learned_potential": {"lattice_angstrom": [[8.027, 0.0, 0.0], [0.0, 8.027, 0.0], [2.865, 3.291, 38.841]], "species": ["Sb", "Sc", "Sb", "Sc", "Sc", "Sc", "Ge", "Sb", "Sc", "Sc", "Ge", "Sc", "Ge", "Sc", "Ge", "Ge", "Ge", "Ge", "Ge", "Sc", "Ge", "Ge", "Ge", "Ge", "Ge", "Ge", "Ge", "Ge", "Ge", "Ge", "Ge", "Ge", "Ge", "Ge", "Ge", "Ge", "Ge", "Ge", "Ge", "Ge", "Ge", "Ge", "Ge", "Ge", "Ge", "Ge", "Ge", "Ge", "Ge", "Ge", "Ge", "Ge", "Ge", "Ge", "Ge", "Ge", "Ge", "Ge", "Ge", "Ge", "Ge", "Ge", "Ge", "Ge", "Ge", "Ge", "Ge", "Ge", "Ge", "Ge", "Ge", "Ge", "Ge", "Ge", "Ge", "Ge", "Ge", "Ge", "Sc", "Sc", "Sc", "Sc", "Ge", "Sb", "Sc", "Sc", "Sb", "Sb", "Sc", "Sc", "Sb", "Sb", "Sc", "Sc", "Sc", "Sc", "Sc", "Sc", "Sc", "Sc", "Sb", "Sb", "Sb", "Sb", "Sc", "Sc", "Sc", "Sc"], "cartesian_positions_angstrom": [[7.785, 4.723, -15.525], [4.832, 0.702, -15.496], [7.794, 0.727, -15.492], [4.807, 4.783, -15.449], [2.09, 2.72, -14.926], [1.858, 6.721, -14.691], [4.788, 2.709, -13.678], [4.736, 6.82, -13.339], [6.928, 4.647, -12.715], [7.014, 0.866, -12.579], [0.946, 2.8, -12.438], [3.092, 4.601, -12.205], [0.823, 6.682, -12.084], [2.854, 0.816, -12.146], [4.829, 2.573, -11.215], [5.351, 5.101, -10.47], [2.588, 6.278, -10.149], [1.22, 2.157, -10.02], [6.7, 1.83, -9.705], [7.797, 5.889, -9.57], [6.018, 7.73, -8.674], [1.96, 4.141, -8.658], [2.057, 0.128, -8.657], [6.002, 3.836, -8.412], [8.025, 7.994, -7.168], [4.06, 0.014, -7.179], [3.931, 3.968, -7.106], [0.022, 4.124, -7.047], [4.0, 6.026, -5.721], [4.001, 1.975, -5.68], [0.014, 6.09, -5.629], [0.011, 2.011, -5.726], [6.02, 2.007, -4.257], [6.02, 6.02, -4.257], [2.007, 2.007, -4.257], [2.007, 6.02, -4.257], [6.02, 4.013, -2.838], [6.02, 8.027, -2.838], [2.007, 4.013, -2.838], [2.007, 8.027, -2.838], [0.0, 0.0, -1.419], [0.0, 4.013, -1.419], [4.013, 0.0, -1.419], [4.013, 4.013, -1.419], [0.0, 2.007, 0.0], [0.0, 6.02, 0.0], [4.013, 2.007, 0.0], [4.013, 6.02, 0.0], [2.007, 6.02, 1.419], [2.007, 2.007, 1.419], [6.02, 6.02, 1.419], [6.02, 2.007, 1.419], [2.007, 8.027, 2.838], [2.007, 4.013, 2.838], [6.02, 8.027, 2.838], [6.02, 4.013, 2.838], [4.013, 4.013, 4.257], [4.013, 0.0, 4.257], [8.027, 4.013, 4.257], [8.027, 0.0, 4.257], [4.035, 6.019, 5.634], [4.024, 2.006, 5.73], [8.013, 6.02, 5.691], [8.001, 2.006, 5.694], [2.055, 6.015, 7.023], [5.974, 6.011, 7.114], [1.971, 2.002, 7.124], [6.037, 1.999, 7.207], [1.936, 7.979, 8.481], [1.936, 4.052, 8.483], [6.051, 7.972, 8.605], [6.054, 4.048, 8.608], [0.062, 7.283, 9.955], [0.062, 4.749, 9.958], [3.903, 7.978, 9.966], [3.904, 4.054, 9.966], [3.825, 2.004, 11.576], [3.786, 6.018, 11.633], [6.093, 0.103, 11.731], [6.093, 3.908, 11.735], [1.726, 3.914, 12.119], [1.729, 0.094, 12.121], [7.674, 2.003, 12.921], [7.69, 6.019, 13.056], [4.925, 2.004, 14.232], [4.884, 6.021, 14.238], [2.674, 3.997, 14.923], [2.672, 0.011, 14.924], [7.716, 0.113, 14.938], [7.718, 3.895, 14.938], [7.033, 6.016, 16.965], [7.042, 2.004, 17.04], [2.075, 6.019, 17.01], [2.099, 2.006, 17.038], [4.825, 8.016, 16.856], [4.825, 4.019, 16.856], [7.658, 7.988, 19.135], [7.659, 4.047, 19.142], [4.912, 6.021, 19.169], [4.9, 2.006, 19.133], [2.693, 8.017, 19.137], [2.696, 4.021, 19.134], [7.006, 6.026, 21.334], [7.085, 2.003, 21.247], [2.068, 6.011, 21.242], [2.078, 2.012, 21.236], [4.82, 8.093, 21.439], [4.817, 3.945, 21.439]]}, "structure_relaxed_in_r2scan": {"lattice_angstrom": [[8.027, 0.0, 0.0], [0.0, 8.027, 0.0], [2.839, 3.329, 38.842]], "species": ["Sb", "Sc", "Sb", "Sc", "Sc", "Sc", "Ge", "Sb", "Sc", "Sc", "Ge", "Sc", "Ge", "Sc", "Ge", "Ge", "Ge", "Ge", "Ge", "Sc", "Ge", "Ge", "Ge", "Ge", "Ge", "Ge", "Ge", "Ge", "Ge", "Ge", "Ge", "Ge", "Ge", "Ge", "Ge", "Ge", "Ge", "Ge", "Ge", "Ge", "Ge", "Ge", "Ge", "Ge", "Ge", "Ge", "Ge", "Ge", "Ge", "Ge", "Ge", "Ge", "Ge", "Ge", "Ge", "Ge", "Ge", "Ge", "Ge", "Ge", "Ge", "Ge", "Ge", "Ge", "Ge", "Ge", "Ge", "Ge", "Ge", "Ge", "Ge", "Ge", "Ge", "Ge", "Ge", "Ge", "Ge", "Ge", "Sc", "Sc", "Sc", "Sc", "Ge", "Sb", "Sc", "Sc", "Sb", "Sb", "Sc", "Sc", "Sb", "Sb", "Sc", "Sc", "Sc", "Sc", "Sc", "Sc", "Sc", "Sc", "Sb", "Sb", "Sb", "Sb", "Sc", "Sc", "Sc", "Sc"], "cartesian_positions_angstrom": [[7.812, 4.682, -15.525], [4.841, 0.67, -15.474], [7.795, 0.663, -15.479], [4.84, 4.727, -15.44], [2.058, 2.664, -14.914], [1.884, 6.675, -14.726], [4.841, 2.678, -13.647], [4.782, 6.749, -13.346], [6.975, 4.591, -12.753], [7.012, 0.79, -12.626], [0.982, 2.727, -12.44], [3.106, 4.599, -12.202], [0.801, 6.649, -12.113], [2.927, 0.737, -12.232], [4.828, 2.51, -11.194], [5.379, 4.993, -10.539], [2.52, 6.368, -10.192], [1.175, 2.166, -10.046], [6.672, 1.794, -9.655], [7.727, 5.898, -9.619], [5.994, 7.709, -8.589], [1.994, 4.173, -8.711], [1.997, 0.154, -8.634], [5.993, 3.826, -8.418], [7.989, 8.047, -7.132], [4.025, 0.036, -7.16], [3.933, 3.986, -7.105], [0.037, 4.155, -7.084], [3.992, 6.042, -5.719], [3.998, 1.994, -5.673], [0.014, 6.112, -5.631], [0.016, 2.053, -5.718], [6.02, 2.007, -4.257], [6.02, 6.02, -4.257], [2.007, 2.007, -4.257], [2.007, 6.02, -4.257], [6.02, 4.013, -2.838], [6.02, 8.027, -2.838], [2.007, 4.013, -2.838], [2.007, 8.027, -2.838], [0.0, 0.0, -1.419], [0.0, 4.013, -1.419], [4.013, 0.0, -1.419], [4.013, 4.013, -1.419], [0.0, 2.007, 0.0], [0.0, 6.02, 0.0], [4.013, 2.007, 0.0], [4.013, 6.02, 0.0], [2.007, 6.02, 1.419], [2.007, 2.007, 1.419], [6.02, 6.02, 1.419], [6.02, 2.007, 1.419], [2.007, 8.027, 2.838], [2.007, 4.013, 2.838], [6.02, 8.027, 2.838], [6.02, 4.013, 2.838], [4.013, 4.013, 4.257], [4.013, 0.0, 4.257], [8.027, 4.013, 4.257], [8.027, 0.0, 4.257], [4.041, 6.02, 5.62], [4.03, 2.006, 5.727], [8.009, 6.02, 5.687], [8.004, 2.006, 5.683], [2.059, 6.016, 6.995], [5.972, 6.016, 7.11], [1.975, 2.002, 7.098], [6.046, 2.003, 7.199], [1.951, 7.975, 8.446], [1.952, 4.056, 8.445], [6.065, 7.974, 8.6], [6.064, 4.059, 8.599], [0.088, 7.294, 9.926], [0.087, 4.733, 9.926], [3.901, 7.976, 9.968], [3.902, 4.049, 9.968], [3.844, 2.0, 11.616], [3.822, 6.012, 11.689], [6.111, 0.078, 11.765], [6.111, 3.919, 11.765], [1.738, 3.929, 12.192], [1.739, 0.072, 12.192], [7.698, 1.999, 12.899], [7.691, 6.012, 13.062], [4.851, 1.997, 14.267], [4.868, 6.014, 14.295], [2.647, 4.008, 14.962], [2.645, -0.011, 14.962], [7.71, 0.095, 14.955], [7.712, 3.901, 14.953], [7.072, 6.01, 16.994], [7.091, 1.999, 17.06], [2.094, 6.011, 17.045], [2.12, 1.997, 17.054], [4.847, 8.024, 16.873], [4.847, 4.0, 16.87], [7.61, 7.998, 19.164], [7.612, 4.026, 19.163], [4.884, 6.009, 19.171], [4.869, 2.0, 19.148], [2.634, 8.01, 19.156], [2.63, 4.012, 19.153], [7.045, 6.019, 21.34], [7.106, 1.999, 21.28], [2.085, 6.004, 21.261], [2.098, 2.002, 21.249], [4.837, 8.081, 21.447], [4.829, 3.943, 21.458]]}}, {"contact_face": "(001)", "contact_strains_percent": [-4.8, -4.8], "area_angstrom2": 64.4, "formula": "Ge60Sb16Sc42", "electron_barrier_eV": 0.25, "hole_barrier_eV": 0.4, "interface_energy_J_per_m2": -0.57, "rough_electron_barriers_at_the_semiconductors_upper_and_lower_faces_from_the_field_in_its_middle_eV": [0.57, -0.07], "k_mesh": [4, 4, 1], "largest_force_eV_per_angstrom": 0.081, "relaxation_settled": true, "thickest_mixed_layer_angstrom": 2.2, "contact_atoms": 58, "contact_atoms_over_3.6_angstrom_from_the_semiconductors": 40, "structure_from_the_learned_potential": {"lattice_angstrom": [[8.027, 0.0, 0.0], [0.0, 8.027, 0.0], [4.022, 1.35, 40.266]], "species": ["Sb", "Sb", "Sb", "Sb", "Sc", "Sc", "Sc", "Sc", "Sc", "Sc", "Sc", "Sc", "Ge", "Ge", "Ge", "Ge", "Ge", "Ge", "Ge", "Ge", "Ge", "Ge", "Ge", "Ge", "Ge", "Ge", "Ge", "Ge", "Ge", "Ge", "Ge", "Ge", "Ge", "Ge", "Ge", "Ge", "Ge", "Ge", "Ge", "Ge", "Ge", "Ge", "Ge", "Ge", "Ge", "Ge", "Ge", "Ge", "Ge", "Ge", "Ge", "Ge", "Ge", "Ge", "Ge", "Ge", "Ge", "Ge", "Ge", "Ge", "Ge", "Ge", "Ge", "Ge", "Sc", "Sc", "Ge", "Ge", "Ge", "Ge", "Ge", "Ge", "Ge", "Ge", "Sc", "Sc", "Sc", "Sc", "Sc", "Sc", "Sc", "Sc", "Sb", "Sb", "Sb", "Sb", "Sc", "Sc", "Sc", "Sc", "Sc", "Sc", "Sc", "Sc", "Sb", "Sb", "Sb", "Sb", "Sc", "Sc", "Sc", "Sc", "Sc", "Sc", "Sc", "Sc", "Sb", "Sb", "Sb", "Sb", "Sc", "Sc", "Sc", "Sc", "Sc", "Sc", "Sc", "Sc"], "cartesian_positions_angstrom": [[8.031, 4.016, -13.558], [4.018, 4.016, -13.557], [8.031, 8.029, -13.558], [4.018, 8.029, -13.557], [6.026, 2.009, -12.91], [2.012, 2.009, -12.91], [6.026, 6.022, -12.91], [2.012, 6.022, -12.91], [8.023, 4.015, -10.594], [8.023, 8.028, -10.594], [4.01, 4.015, -10.593], [4.01, 8.028, -10.593], [6.017, 2.01, -10.197], [2.004, 2.01, -10.197], [2.004, 6.023, -10.197], [6.017, 6.023, -10.197], [6.026, 4.021, -8.566], [6.026, 8.034, -8.566], [2.012, 4.021, -8.566], [2.012, 8.034, -8.566], [4.019, 4.011, -7.123], [4.02, 0.0, -7.123], [8.033, 4.012, -7.122], [8.033, 8.026, -7.122], [4.014, 6.019, -5.694], [4.014, 2.006, -5.692], [0.001, 6.019, -5.693], [0.001, 2.006, -5.692], [6.02, 2.007, -4.257], [6.02, 6.02, -4.257], [2.007, 2.007, -4.257], [2.007, 6.02, -4.257], [6.02, 4.013, -2.838], [6.02, 8.027, -2.838], [2.007, 4.013, -2.838], [2.007, 8.027, -2.838], [0.0, 0.0, -1.419], [0.0, 4.013, -1.419], [4.013, 0.0, -1.419], [4.013, 4.013, -1.419], [0.0, 2.007, 0.0], [0.0, 6.02, 0.0], [4.013, 2.007, 0.0], [4.013, 6.02, 0.0], [2.007, 6.02, 1.419], [2.007, 2.007, 1.419], [6.02, 6.02, 1.419], [6.02, 2.007, 1.419], [2.007, 8.027, 2.838], [2.007, 4.013, 2.838], [6.02, 8.027, 2.838], [6.02, 4.013, 2.838], [4.013, 4.013, 4.257], [4.013, 0.0, 4.257], [8.027, 4.013, 4.257], [8.027, 0.0, 4.257], [4.016, 6.002, 5.703], [4.016, 1.989, 5.703], [8.022, 6.051, 5.716], [8.023, 2.038, 5.716], [6.063, 6.558, 7.098], [6.063, 2.545, 7.099], [1.961, 2.536, 7.088], [1.961, 6.55, 7.088], [3.998, 7.292, 8.632], [3.998, 3.278, 8.633], [6.064, 1.055, 9.142], [6.064, 5.067, 9.141], [1.973, 1.089, 9.168], [1.972, 5.101, 9.167], [8.024, 5.427, 10.816], [8.023, 1.414, 10.817], [4.028, 1.44, 10.84], [4.028, 5.453, 10.838], [1.969, 3.363, 11.291], [1.97, 7.377, 11.291], [6.066, 3.37, 11.297], [6.067, 7.382, 11.297], [8.038, 5.357, 13.569], [8.038, 1.344, 13.569], [4.024, 1.348, 13.58], [4.024, 5.361, 13.579], [2.019, 3.356, 14.25], [6.028, 3.356, 14.253], [6.028, 7.369, 14.253], [2.019, 7.369, 14.251], [4.024, 7.37, 16.466], [4.024, 3.356, 16.466], [8.039, 7.37, 16.462], [8.039, 3.357, 16.462], [6.031, 1.351, 16.466], [6.031, 5.364, 16.466], [2.019, 1.35, 16.465], [2.019, 5.364, 16.466], [4.026, 1.35, 18.686], [4.025, 5.364, 18.686], [8.039, 1.35, 18.683], [8.039, 5.364, 18.683], [6.035, 7.37, 19.307], [6.035, 3.357, 19.307], [2.02, 7.37, 19.307], [2.02, 3.357, 19.307], [4.027, 1.351, 21.651], [4.027, 5.364, 21.651], [8.04, 1.351, 21.648], [8.04, 5.364, 21.648], [6.033, 7.371, 22.269], [6.033, 3.358, 22.269], [2.019, 7.371, 22.269], [2.019, 3.358, 22.269], [4.027, 7.371, 24.49], [4.027, 3.358, 24.49], [8.04, 7.371, 24.492], [8.04, 3.358, 24.492], [6.034, 1.352, 24.491], [6.034, 5.366, 24.491], [2.02, 1.352, 24.491], [2.02, 5.366, 24.491]]}, "structure_relaxed_in_r2scan": {"lattice_angstrom": [[8.027, 0.0, 0.0], [0.0, 8.027, 0.0], [4.022, 1.357, 40.345]], "species": ["Sb", "Sb", "Sb", "Sb", "Sc", "Sc", "Sc", "Sc", "Sc", "Sc", "Sc", "Sc", "Ge", "Ge", "Ge", "Ge", "Ge", "Ge", "Ge", "Ge", "Ge", "Ge", "Ge", "Ge", "Ge", "Ge", "Ge", "Ge", "Ge", "Ge", "Ge", "Ge", "Ge", "Ge", "Ge", "Ge", "Ge", "Ge", "Ge", "Ge", "Ge", "Ge", "Ge", "Ge", "Ge", "Ge", "Ge", "Ge", "Ge", "Ge", "Ge", "Ge", "Ge", "Ge", "Ge", "Ge", "Ge", "Ge", "Ge", "Ge", "Ge", "Ge", "Ge", "Ge", "Sc", "Sc", "Ge", "Ge", "Ge", "Ge", "Ge", "Ge", "Ge", "Ge", "Sc", "Sc", "Sc", "Sc", "Sc", "Sc", "Sc", "Sc", "Sb", "Sb", "Sb", "Sb", "Sc", "Sc", "Sc", "Sc", "Sc", "Sc", "Sc", "Sc", "Sb", "Sb", "Sb", "Sb", "Sc", "Sc", "Sc", "Sc", "Sc", "Sc", "Sc", "Sc", "Sb", "Sb", "Sb", "Sb", "Sc", "Sc", "Sc", "Sc", "Sc", "Sc", "Sc", "Sc"], "cartesian_positions_angstrom": [[8.032, 4.011, -13.613], [4.019, 4.011, -13.613], [8.032, 8.024, -13.613], [4.019, 8.024, -13.613], [6.025, 2.005, -12.924], [2.012, 2.005, -12.924], [6.025, 6.018, -12.924], [2.012, 6.018, -12.924], [8.029, 4.011, -10.676], [8.029, 8.024, -10.676], [4.016, 4.012, -10.676], [4.016, 8.025, -10.676], [6.022, 2.005, -10.227], [2.009, 2.005, -10.227], [2.008, 6.018, -10.227], [6.022, 6.018, -10.227], [6.023, 4.012, -8.543], [6.023, 8.024, -8.543], [2.01, 4.012, -8.543], [2.01, 8.025, -8.543], [4.017, 4.011, -7.093], [4.017, -0.0, -7.093], [8.03, 4.012, -7.093], [8.03, 8.027, -7.093], [4.014, 6.019, -5.679], [4.014, 2.005, -5.677], [0.001, 6.019, -5.678], [0.001, 2.006, -5.676], [6.02, 2.007, -4.257], [6.02, 6.02, -4.257], [2.007, 2.007, -4.257], [2.007, 6.02, -4.257], [6.02, 4.013, -2.838], [6.02, 8.027, -2.838], [2.007, 4.013, -2.838], [2.007, 8.027, -2.838], [0.0, 0.0, -1.419], [0.0, 4.013, -1.419], [4.013, 0.0, -1.419], [4.013, 4.013, -1.419], [0.0, 2.007, 0.0], [0.0, 6.02, 0.0], [4.013, 2.007, 0.0], [4.013, 6.02, 0.0], [2.007, 6.02, 1.419], [2.007, 2.007, 1.419], [6.02, 6.02, 1.419], [6.02, 2.007, 1.419], [2.007, 8.027, 2.838], [2.007, 4.013, 2.838], [6.02, 8.027, 2.838], [6.02, 4.013, 2.838], [4.013, 4.013, 4.257], [4.013, 0.0, 4.257], [8.027, 4.013, 4.257], [8.027, 0.0, 4.257], [4.016, 5.996, 5.693], [4.016, 1.983, 5.693], [8.029, 6.034, 5.711], [8.029, 2.02, 5.711], [6.039, 6.572, 7.054], [6.039, 2.559, 7.054], [1.994, 2.562, 7.05], [1.994, 6.575, 7.05], [4.013, 7.357, 8.664], [4.013, 3.343, 8.664], [6.027, 1.192, 9.219], [6.027, 5.205, 9.219], [2.012, 1.202, 9.224], [2.012, 5.215, 9.224], [8.032, 5.46, 10.824], [8.032, 1.446, 10.825], [4.018, 1.487, 10.892], [4.018, 5.5, 10.891], [1.963, 3.395, 11.308], [1.963, 7.408, 11.308], [6.075, 3.396, 11.307], [6.075, 7.41, 11.308], [8.037, 5.359, 13.565], [8.037, 1.346, 13.565], [4.023, 1.349, 13.612], [4.023, 5.363, 13.611], [2.012, 3.356, 14.261], [6.036, 3.356, 14.26], [6.036, 7.37, 14.26], [2.012, 7.369, 14.261], [4.025, 7.372, 16.487], [4.025, 3.359, 16.487], [8.038, 7.376, 16.493], [8.038, 3.362, 16.493], [6.036, 1.351, 16.472], [6.036, 5.365, 16.472], [2.014, 1.352, 16.472], [2.015, 5.366, 16.472], [4.026, 1.354, 18.706], [4.026, 5.367, 18.706], [8.039, 1.353, 18.708], [8.039, 5.367, 18.708], [6.032, 7.374, 19.339], [6.032, 3.36, 19.339], [2.02, 7.373, 19.339], [2.02, 3.36, 19.339], [4.027, 1.356, 21.657], [4.027, 5.369, 21.657], [8.04, 1.355, 21.656], [8.04, 5.369, 21.656], [6.034, 7.375, 22.286], [6.034, 3.362, 22.286], [2.021, 7.375, 22.286], [2.021, 3.362, 22.286], [4.027, 7.375, 24.499], [4.027, 3.362, 24.499], [8.041, 7.376, 24.499], [8.041, 3.362, 24.5], [6.034, 1.355, 24.528], [6.034, 5.369, 24.528], [2.021, 1.355, 24.529], [2.021, 5.369, 24.529]]}}, {"contact_face": "(001)", "contact_strains_percent": [6.4, 6.4], "area_angstrom2": 80.5, "formula": "Ge80Sb12Sc32", "electron_barrier_eV": 0.19, "hole_barrier_eV": 0.46, "interface_energy_J_per_m2": -0.18, "rough_electron_barriers_at_the_semiconductors_upper_and_lower_faces_from_the_field_in_its_middle_eV": [0.11, 0.27], "depth_of_the_deepest_atom_whose_bonding_differs_from_the_bulks_angstrom": 4.4, "k_mesh": [4, 4, 1], "largest_force_eV_per_angstrom": 0.067, "relaxation_settled": true, "thickest_mixed_layer_angstrom": 4.2, "contact_atoms": 44, "contact_atoms_over_3.6_angstrom_from_the_semiconductors": 18, "structure_from_the_learned_potential": {"lattice_angstrom": [[4.013, 8.027, 0.0], [-8.027, 4.013, 0.0], [-1.716, 5.296, 35.494]], "species": ["Sc", "Sc", "Sc", "Sc", "Sb", "Sb", "Sb", "Sb", "Ge", "Ge", "Ge", "Ge", "Sc", "Ge", "Sc", "Sc", "Sc", "Sc", "Ge", "Ge", "Ge", "Ge", "Ge", "Sc", "Sc", "Ge", "Ge", "Ge", "Ge", "Ge", "Ge", "Ge", "Ge", "Ge", "Ge", "Ge", "Ge", "Ge", "Ge", "Ge", "Ge", "Ge", "Ge", "Ge", "Ge", "Ge", "Ge", "Ge", "Ge", "Ge", "Ge", "Ge", "Ge", "Ge", "Ge", "Ge", "Ge", "Ge", "Ge", "Ge", "Ge", "Ge", "Ge", "Ge", "Ge", "Ge", "Ge", "Ge", "Ge", "Ge", "Ge", "Ge", "Ge", "Ge", "Ge", "Ge", "Ge", "Ge", "Ge", "Ge", "Ge", "Ge", "Ge", "Ge", "Ge", "Ge", "Ge", "Ge", "Ge", "Ge", "Sc", "Sc", "Ge", "Ge", "Sc", "Sc", "Sc", "Ge", "Ge", "Ge", "Sc", "Sc", "Sc", "Sc", "Sb", "Sb", "Sb", "Sb", "Sc", "Sc", "Sc", "Sc", "Sc", "Sc", "Sc", "Sc", "Sb", "Sb", "Sb", "Sb", "Sc", "Sc", "Sc", "Sc"], "cartesian_positions_angstrom": [[2.024, 4.7, -14.782], [-4.689, 2.52, -14.658], [-0.841, 0.808, -14.667], [-2.604, 6.359, -14.569], [-1.977, 3.484, -14.59], [-5.823, 5.621, -14.467], [0.344, 7.596, -14.446], [-3.548, 10.239, -14.449], [-0.101, 5.096, -13.11], [-3.901, 8.048, -12.625], [-0.608, 9.998, -11.938], [-0.619, 1.125, -11.971], [-6.516, 7.113, -11.917], [-3.927, 5.626, -11.879], [-1.231, 7.227, -11.636], [-6.215, 4.039, -11.606], [-2.204, 3.501, -11.607], [2.522, 6.246, -11.289], [1.285, 8.601, -10.844], [-2.846, 9.498, -10.735], [0.004, 4.982, -10.613], [-2.765, 5.874, -9.617], [-5.35, 6.028, -9.58], [-0.291, 1.869, -9.376], [-0.162, 9.988, -9.079], [2.111, 4.432, -8.881], [-6.057, 3.872, -8.566], [2.046, 7.557, -8.597], [-2.126, 8.058, -8.667], [-2.14, 3.818, -8.504], [0.067, 4.057, -7.282], [0.025, 7.935, -7.168], [-4.082, 8.118, -7.161], [3.995, 8.058, -7.089], [-4.087, 3.987, -6.966], [-0.004, 9.952, -5.656], [-4.016, 6.098, -5.692], [-4.004, 10.062, -5.672], [0.016, 2.086, -5.716], [-0.021, 5.977, -5.713], [2.007, 6.02, -4.257], [-2.007, 2.007, -4.257], [-2.007, 6.02, -4.257], [-2.007, 10.033, -4.257], [-6.02, 6.02, -4.257], [2.007, 8.027, -2.838], [-2.007, 4.013, -2.838], [-2.007, 8.027, -2.838], [-6.02, 4.013, -2.838], [-6.02, 8.027, -2.838], [-4.013, 8.027, -1.419], [0.0, 0.0, -1.419], [0.0, 4.013, -1.419], [0.0, 8.027, -1.419], [-4.013, 4.013, -1.419], [-4.013, 10.033, 0.0], [0.0, 2.007, 0.0], [0.0, 6.02, 0.0], [0.0, 10.033, 0.0], [-4.013, 6.02, 0.0], [-2.007, 6.02, 1.419], [-2.007, 10.033, 1.419], [-6.02, 6.02, 1.419], [2.007, 6.02, 1.419], [-2.007, 2.007, 1.419], [-2.007, 8.027, 2.838], [-6.02, 4.013, 2.838], [-6.02, 8.027, 2.838], [2.007, 8.027, 2.838], [-2.007, 4.013, 2.838], [0.0, 4.013, 4.257], [0.0, 8.027, 4.257], [-4.013, 4.013, 4.257], [-4.013, 8.027, 4.257], [0.0, 0.0, 4.257], [-0.034, 6.024, 5.706], [0.011, 10.033, 5.665], [-4.017, 5.997, 5.679], [-4.077, 10.036, 5.686], [0.047, 2.023, 5.714], [-2.027, 9.949, 7.043], [-5.959, 5.933, 7.165], [-1.988, 2.1, 7.125], [-2.045, 6.002, 7.17], [1.962, 5.998, 7.182], [-5.329, 7.966, 8.465], [-5.914, 3.848, 8.507], [2.177, 8.112, 8.58], [-2.234, 8.017, 8.602], [-1.784, 4.069, 8.672], [0.027, 10.09, 9.397], [0.213, 5.97, 9.52], [-3.872, 11.818, 10.138], [1.56, 3.892, 10.627], [-5.571, 5.323, 10.691], [-3.906, 9.03, 10.668], [-0.855, 2.532, 10.744], [-3.111, 4.189, 10.902], [-1.225, 7.958, 10.943], [1.421, 8.141, 11.004], [-0.14, 10.074, 12.783], [-2.311, 6.014, 12.821], [3.576, 7.919, 12.957], [1.635, 3.952, 13.196], [-5.402, 4.958, 13.599], [-3.463, 9.002, 13.605], [-1.27, 2.915, 13.653], [0.628, 6.943, 13.732], [-2.368, 10.977, 15.631], [1.674, 8.976, 15.664], [-4.387, 6.964, 15.658], [-0.376, 4.921, 15.698], [0.671, 1.903, 15.739], [-3.367, 3.951, 15.615], [2.639, 5.957, 15.722], [-1.393, 7.992, 15.609], [3.653, 7.944, 17.832], [-0.325, 9.968, 17.748], [1.643, 3.934, 17.8], [-2.382, 5.978, 17.73], [-5.406, 4.909, 18.232], [-1.327, 2.982, 18.231], [-3.344, 8.969, 18.155], [0.612, 6.984, 18.228]]}, "structure_relaxed_in_r2scan": {"lattice_angstrom": [[4.013, 8.027, 0.0], [-8.027, 4.013, 0.0], [-1.729, 5.586, 35.529]], "species": ["Sc", "Sc", "Sc", "Sc", "Sb", "Sb", "Sb", "Sb", "Ge", "Ge", "Ge", "Ge", "Sc", "Ge", "Sc", "Sc", "Sc", "Sc", "Ge", "Ge", "Ge", "Ge", "Ge", "Sc", "Sc", "Ge", "Ge", "Ge", "Ge", "Ge", "Ge", "Ge", "Ge", "Ge", "Ge", "Ge", "Ge", "Ge", "Ge", "Ge", "Ge", "Ge", "Ge", "Ge", "Ge", "Ge", "Ge", "Ge", "Ge", "Ge", "Ge", "Ge", "Ge", "Ge", "Ge", "Ge", "Ge", "Ge", "Ge", "Ge", "Ge", "Ge", "Ge", "Ge", "Ge", "Ge", "Ge", "Ge", "Ge", "Ge", "Ge", "Ge", "Ge", "Ge", "Ge", "Ge", "Ge", "Ge", "Ge", "Ge", "Ge", "Ge", "Ge", "Ge", "Ge", "Ge", "Ge", "Ge", "Ge", "Ge", "Sc", "Sc", "Ge", "Ge", "Sc", "Sc", "Sc", "Ge", "Ge", "Ge", "Sc", "Sc", "Sc", "Sc", "Sb", "Sb", "Sb", "Sb", "Sc", "Sc", "Sc", "Sc", "Sc", "Sc", "Sc", "Sc", "Sb", "Sb", "Sb", "Sb", "Sc", "Sc", "Sc", "Sc"], "cartesian_positions_angstrom": [[1.78, 4.576, -14.977], [-4.674, 2.356, -14.73], [-0.701, 0.39, -14.72], [-2.435, 6.206, -14.729], [-1.839, 3.217, -14.615], [-5.812, 5.541, -14.537], [0.424, 7.47, -14.523], [-3.473, 9.597, -14.569], [-0.228, 4.989, -13.196], [-4.056, 8.196, -12.305], [-0.641, 10.02, -12.006], [-0.621, 0.919, -12.0], [-6.601, 7.058, -12.056], [-3.882, 5.726, -12.355], [-1.184, 7.238, -11.668], [-6.088, 4.133, -11.424], [-2.299, 3.584, -11.649], [2.454, 6.232, -10.842], [1.223, 8.693, -10.905], [-2.748, 9.591, -10.572], [-0.021, 4.911, -10.685], [-2.956, 5.882, -9.823], [-5.482, 6.099, -9.577], [-0.313, 1.936, -9.45], [-0.083, 10.047, -9.022], [2.064, 4.368, -8.726], [-6.087, 3.932, -8.5], [2.028, 7.746, -8.558], [-2.096, 7.953, -8.682], [-2.126, 3.922, -8.592], [0.015, 4.079, -7.221], [0.032, 7.993, -7.119], [-4.055, 8.089, -7.129], [3.964, 8.064, -7.024], [-4.075, 4.049, -6.983], [-0.01, 10.018, -5.65], [-4.006, 6.104, -5.662], [-3.999, 10.042, -5.656], [0.004, 2.091, -5.692], [-0.024, 6.009, -5.692], [2.007, 6.02, -4.257], [-2.007, 2.007, -4.257], [-2.007, 6.02, -4.257], [-2.007, 10.033, -4.257], [-6.02, 6.02, -4.257], [2.007, 8.027, -2.838], [-2.007, 4.013, -2.838], [-2.007, 8.027, -2.838], [-6.02, 4.013, -2.838], [-6.02, 8.027, -2.838], [-4.013, 8.027, -1.419], [0.0, 0.0, -1.419], [0.0, 4.013, -1.419], [0.0, 8.027, -1.419], [-4.013, 4.013, -1.419], [-4.013, 10.033, 0.0], [0.0, 2.007, 0.0], [0.0, 6.02, 0.0], [0.0, 10.033, 0.0], [-4.013, 6.02, 0.0], [-2.007, 6.02, 1.419], [-2.007, 10.033, 1.419], [-6.02, 6.02, 1.419], [2.007, 6.02, 1.419], [-2.007, 2.007, 1.419], [-2.007, 8.027, 2.838], [-6.02, 4.013, 2.838], [-6.02, 8.027, 2.838], [2.007, 8.027, 2.838], [-2.007, 4.013, 2.838], [0.0, 4.013, 4.257], [0.0, 8.027, 4.257], [-4.013, 4.013, 4.257], [-4.013, 8.027, 4.257], [0.0, 0.0, 4.257], [-0.036, 6.024, 5.706], [-0.002, 10.032, 5.661], [-4.036, 6.007, 5.661], [-4.05, 10.031, 5.678], [0.021, 2.026, 5.686], [-2.018, 9.967, 7.061], [-5.999, 5.99, 7.117], [-1.995, 2.092, 7.109], [-2.065, 6.014, 7.152], [1.997, 6.009, 7.155], [-5.372, 7.956, 8.475], [-5.912, 3.92, 8.461], [2.199, 8.129, 8.584], [-2.132, 8.004, 8.617], [-1.807, 4.065, 8.646], [-0.032, 10.034, 9.364], [0.247, 5.998, 9.431], [-3.837, 11.783, 10.128], [1.506, 3.881, 10.623], [-5.542, 5.299, 10.683], [-3.888, 8.952, 10.616], [-0.873, 2.501, 10.674], [-3.122, 4.123, 10.864], [-1.211, 7.877, 10.951], [1.426, 8.097, 10.992], [-0.167, 10.031, 12.729], [-2.257, 5.942, 12.789], [3.559, 7.904, 12.915], [1.661, 3.948, 13.18], [-5.404, 4.937, 13.573], [-3.474, 8.996, 13.564], [-1.24, 2.882, 13.625], [0.63, 6.935, 13.71], [-2.376, 10.958, 15.587], [1.667, 8.966, 15.626], [-4.373, 6.946, 15.623], [-0.372, 4.909, 15.652], [0.685, 1.9, 15.71], [-3.36, 3.947, 15.561], [2.648, 5.932, 15.686], [-1.4, 7.958, 15.576], [3.664, 7.922, 17.754], [-0.347, 9.959, 17.646], [1.64, 3.932, 17.765], [-2.357, 5.946, 17.718], [-5.366, 4.912, 18.18], [-1.369, 2.92, 18.141], [-3.383, 8.939, 18.14], [0.615, 6.942, 18.181]]}}], "notes_on_the_results": {"notes": ["at electron barriers under 0.28 eV the Fermi level is inside r²SCAN's own conduction band, whose electrons may hold the barrier up", "in all of its cells the two crystals have mixed, so the interface isn't abrupt: the barrier there is that of the mixed layer found, and not of the contact's own crystal and face, and the interface energy includes the heat of that reaction, as far as this thin cell and short search let it go", "the search could add or remove atoms at the chemical potentials given, as if from a reservoir, and the interface energy includes what that gained; had the two crystals been their only source, with pure elements left over, the same cells would give 0.22 J/m², or less if those elements reacted in turn"]}, "run_times": ["structure search with the learned potential PET-MAD, 4 runs (108 to 137 atoms): 462 to 977 s each on 16 vCPUs (AMD EPYC).", "r²SCAN relaxation in our DFT code, 4 runs (108 to 137 atoms): 87 to 229 s each on 16 vCPUs (AMD EPYC).", "r²SCAN single point in our DFT code (137 atoms): 854 s on 60 vCPUs (Intel Xeon).", "r²SCAN single point in our DFT code, 3 runs (108 to 124 atoms): 152 to 208 s each on 16 vCPUs (AMD EPYC)."]}